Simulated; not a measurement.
{"formula": "Ag2InGaS4", "space_group": "I-4", "property": "piezoelectric response", "method": {"name": "r²SCAN, from the Berry phases and stresses of strained cells, the Born charges and the vibrations at Γ, at 0 K", "program": "dft", "known_error": "In our tests of r²SCAN on three crystals like wurtzite, d₃₃ was 2 to 20% from the measured one, and a soft crystal's coefficients, or those whose electrons' and atoms' parts largely cancel, can be much further off."}, "notes": ["The coefficients are the independent ones of one domain, in Voigt's notation, with x along a and y in the plane of a and b. e is for a held strain, and d for a free crystal.", "The remaining notes are on the crystal's structure and ground state.", "r²SCAN puts Cu's and Ag's filled d levels too high, so such a compound's gap is typically 0.6 to 1.1 eV too narrow, and can close."], "values": {"largest_longitudinal_e_C_per_m2": 0.35, "largest_longitudinal_d_pC_per_N": 7.7, "largest_shear_d_pC_per_N": 16.0, "size_of_hydrostatic_d_pC_per_N": 0.0, "largest_longitudinal_g_mV_m_per_N": 87.6, "largest_thickness_coupling_k2_percent": 1.5, "largest_shear_thickness_coupling_k2_percent": 6.4, "largest_clamped_film_e31f_C_per_m2": 0.4, "largest_harvesting_figure_GPa": 1.9, "e_C_per_m2": {"e14": 0.35, "e15": -0.02, "e31": -0.04, "e36": 0.2}, "d_pC_per_N": {"d14": 16.0, "d15": -0.9, "d31": -1.7, "d36": 7.5}, "elastic_constants_GPa": {"C11": 79.5, "C12": 56.5, "C13": 56.5, "C33": 74.3, "C44": 21.8, "C66": 27.2, "C16": 0.2}}, "structure": {"cell": {"a": 5.824, "c": 10.872}, "sites": [["Ag", "2a", 0, 0, 0], ["Ag", "2c", 0, 0.5, 0.25], ["In", "2b", 0, 0, 0.5], ["Ga", "2d", 0, 0.5, 0.75], ["S", "8g", 0.2244, 0.2653, 0.6316]], "relaxed_in": "r²SCAN", "starting_structure": "a calculated one from the Materials Project"}, "ground_state": {"method": "r²SCAN", "program": "dft", "energy_above_hull_meV_per_atom": 0, "magnetic_order": "none"}, "notes_on_the_results": {"notes": ["The longitudinal e is largest in size along (x, y, z) = (0.55, 0.60, 0.58), at +0.35 C/m². Of that, −0.68 comes from the electrons with the atoms held, and +1.03 from the atoms' shifts.", "A plate's most nearly longitudinal thickness vibration has a coupling k² of up to 1.5%, with the plate's normal along (x, y, z) = (0.54, 0.60, 0.59). Along it, the static permittivity with the cell held is 9.4, and the stiffness against stretching is 95 GPa. A shear thickness vibration's k² is up to 6.4%, with the normal along (x, y, z) = (0.69, 0.73, 0.00).", "In a film that its substrate holds in the plane, the transverse coefficient e₃₁,f, which is the charge on its faces for a stretch in the plane, is up to 0.40 C/m² in size, with the film's normal along (x, y, z) = (0.52, 0.61, 0.60). The harvesting figure e₃₁,f²/ε is up to 1.9 GPa, with the normal along (x, y, z) = (0.52, 0.61, 0.60), where the film's relative permittivity is 9.5.", "In size, the largest longitudinal d is 7.7 pC/N, along (x, y, z) = (0.54, 0.61, 0.58). The largest voltage coefficient g of a plate with electrodes on its faces, which is d over the free crystal's permittivity, both along its normal, is 87.6 mV m/N, along (x, y, z) = (0.54, 0.61, 0.58). The largest shear coefficient of any cut is 16.0 pC/N in size, with the field along a, and the shear in the plane normal to the field. The crystal isn't polar, so an equal pressure on all sides gives no polarisation."]}, "run_times": {"this_property": ["r²SCAN DFPT Γ-point phonons, permittivity and Born charges with their ground state (8 atoms, 128 k-points, 224-point k-mesh for the field's response in a reduced basis): 6.4 min on 16 vCPUs (Intel Xeon).", "r²SCAN single point with Berry-phase polarisation, 4 runs (8 atoms, 6×6×6 k-mesh): 42 to 90 s each on 4 vCPUs (Intel Xeon), summing to 4.2 min.", "r²SCAN single point with Berry-phase polarisation (8 atoms, 6×6×6 k-mesh): 32 s on 16 vCPUs (AMD EPYC).", "Together these used 2.1 vCPU-hours."]}}